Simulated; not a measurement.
{"formula": "AgSb2Se4", "space_group": "C2/m", "property": "orbital make-up of the electronic states", "method": {"name": "r²SCAN+rVV10, with Löwdin's projections of the states", "program": "our DFT code", "known_error": "In our tests on 61 crystals, our DFT code and VASP agreed within 0.05 eV on a centre and 1 point on a share nine times in ten, but another choice of orbitals often changes a share by 10 to 60% of itself, and typically moves a centre by 0.1 eV, or by 0.3 for an early metal's d and 0.7 for a metal's p."}, "notes": ["Our DFT code projects the states on free atoms' orbitals, made orthogonal by Löwdin's method, and our own script averages over energy, so counts and shares are approximate.", "A shell's centre is the mean energy of the middle 80% of its filled states, over all its element's atoms, and its marks are the means around their 10% and 90% points. Its count includes its share of the bonds, so a formally empty shell has one too.", "Energies are from the Fermi level, and states are counted down to −12 eV, or −17 for Sb 5s, Sb 5p and Se 4p. A shell may have gaps between its marks, so its centre is a mean and needn't be a level. Weight in a distant band can pull a mark far out, and the centre too.", "Densities of states are of both spins, and are converged to about 5%, except beside narrow peaks and in dips. Those at the Fermi level are averaged over about 0.1 eV, so beside a steep edge they take in its tail.", "The rest of the states lies in shells that aren't named, such as most elements' outer s, or in no orbital, as between the atoms. Most metals' empty p shells aren't projected on, so their neighbours' counts and shares take in part of that weight.", "These states are calculated without spin–orbit coupling, which would split Sb 5p and Se 4p."], "values": {"filled_shells": {"Ag 4d": {"electrons_per_atom": 9.8, "centre_eV": -3.92, "lower_mark_eV": -4.9, "upper_mark_eV": -2.3}, "Sb 5s": {"electrons_per_atom": 1.9, "centre_eV": -8.66, "lower_mark_eV": -13.0, "upper_mark_eV": -1.3}, "Sb 5p": {"electrons_per_atom": 2.5, "centre_eV": null, "lower_mark_eV": null, "upper_mark_eV": -2.0}, "Se 4p": {"electrons_per_atom": 4.5, "centre_eV": -2.89, "lower_mark_eV": -6.0, "upper_mark_eV": -0.8}}, "states_at_the_fermi_level_per_eV_per_atom": 0.35, "mean_states_per_eV_per_atom_in_ranges_from_the_fermi_level": {"−1.5 to 0 eV": 0.53, "−0.3 to 0 eV": 0.42, "0 to 0.3 eV": 0.32, "0 to 1.5 eV": 0.1}, "shares_at_the_fermi_level_percent": {"Se 4p": 70, "Sb 5s": 15, "Ag 4d": 6, "Sb 5p": 4, "the rest": 4}, "states_at_the_fermi_level_per_eV_per_atom_of_its_element": {"Ag 4d": 0.15, "Sb 5s": 0.19, "Sb 5p": 0.054, "Se 4p": 0.43}}, "structure": {"cell": {"a": 14.802, "b": 3.938, "c": 6.773, "beta": 114.29}, "sites": [["Ag", "2a", 0, 0, 0], ["Sb", "4i", 0.2596, 0, 0.2636], ["Se", "4i", 0.1234, 0, 0.4663], ["Se", "4i", 0.3781, 0, 0.028]], "relaxed_in": "r²SCAN+rVV10", "starting_structure": "a calculated one from the Alexandria database"}, "ground_state": {"method": "r²SCAN+rVV10", "program": "our DFT code", "energy_above_hull_meV_per_atom": 35, "magnetic_order": "none"}, "notes_on_the_results": {"notes": ["Part of Sb 5p lies far down, among the s bands, which pull its lower mark down to −11.9 eV, and can pull its centre too, which comes out at −4.66 eV, so neither is given as a value.", "Within 1.5 eV of the Fermi level the density of states, per eV and atom and averaged over about 0.1 eV, is highest (0.76) at the lower end of that range. Unaveraged, it is under 0.002, as in a gap or a very light band, from about +0.68 to +1.18 eV."]}, "run_times": {"this_property": ["Our DFT code, r²SCAN+rVV10 single point with density of states (7 atoms, 486 k-points, 3,179-point k-mesh for the density of states): 46 s on 16 vCPUs (AMD EPYC)."]}}